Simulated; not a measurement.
{"formula": "Rb3AsS3", "space_group": "P2_13", "property": "electric field gradients and quadrupole couplings", "method": {"name": "r²SCAN+rVV10", "program": "dft", "known_error": "In our tests on 74 crystals, 83 quadrupole couplings of various elements lay typically 10% from the measured ones, and within 25% four times in five, though small ones can be far off."}, "notes": ["The gradients are for atoms at rest. Vzz is the tensor's principal value of largest size. A coupling is the size of eQVzz/h, for the isotope's tabulated quadrupole moment Q (Stone, IAEA, INDC(NDS)-0833, 2021). A site's number counts its element's sites in the structure's order.", "The remaining notes are on the crystal's structure and ground state.", "The gap in r²SCAN+rVV10 is typically 20 to 30% too narrow, by our tests."], "caution": "The crystal's structure or ground state is in some doubt; see the notes after the results.", "values": {"sites": {"Rb1": {"Vzz_1e21_V_per_m2": 2.29, "asymmetry": 0.0, "isotope": "87Rb", "quadrupole_coupling_size_MHz": 7.39, "highest_NQR_line_MHz": 3.69}, "Rb2": {"Vzz_1e21_V_per_m2": -0.85, "asymmetry": 0.0, "isotope": "87Rb", "quadrupole_coupling_size_MHz": 2.75, "highest_NQR_line_MHz": 1.37}, "Rb3": {"Vzz_1e21_V_per_m2": -2.9, "asymmetry": 0.0, "isotope": "87Rb", "quadrupole_coupling_size_MHz": 9.37, "highest_NQR_line_MHz": 4.68}, "As": {"Vzz_1e21_V_per_m2": -18.5, "asymmetry": 0.0, "Vzz_axis": "along ⟨111⟩", "isotope": "75As", "quadrupole_coupling_size_MHz": 139, "highest_NQR_line_MHz": 69.7}, "S": {"Vzz_1e21_V_per_m2": 17.2, "asymmetry": 0.1, "isotope": "33S", "quadrupole_coupling_size_MHz": 28.9, "highest_NQR_line_MHz": 14.5}}}, "structure": {"cell": {"a": 9.683}, "sites": [["Rb", "4a", 0.0627, 0.0627, 0.0627], ["Rb", "4a", 0.3228, 0.3228, 0.3228], ["Rb", "4a", 0.5608, 0.5608, 0.5608], ["As", "4a", 0.7742, 0.7742, 0.7742], ["S", "12b", 0.0514, 0.7411, 0.1559]], "relaxed_in": "r²SCAN+rVV10", "starting_structure": "a guess, made by putting other elements into another crystal's structure, and relaxing or resizing it with learned potentials"}, "ground_state": {"method": "r²SCAN+rVV10", "program": "dft", "energy_above_hull_meV_per_atom": 0, "magnetic_order": "none"}, "notes_on_the_results": {"notes": ["Among the atoms of As, Vzz lies along 4 different directions.", "By Löwdin's projections, As's p orbital along the axis of Vzz holds 1.22 electrons, and the two across it 0.84 each on average. These counts move charge from anions to cations, so they compare only between sites with like neighbours, and to about 0.03 electron. In our tests such counts followed large changes of a gradient, but not always those of about 10%.", "The remaining notes are on the crystal's structure and ground state.", "Learned potentials relaxed some other structures of this formula and put them higher, and DFT didn't calculate them, so one may still be lower."]}, "run_times": {"this_property": ["r²SCAN+rVV10 single point with electric field gradients (28 atoms, 54 k-points): 17 s on 16 vCPUs (Intel Xeon).", "r²SCAN+rVV10 single point (28 atoms, 54 k-points): 28 s on 16 vCPUs (Intel Xeon).", "Together these used 12 vCPU-minutes."]}}